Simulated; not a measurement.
{"formula": "Ba4CaHf3O12", "space_group": "Im-3m", "property": "band gap", "method": {"name": "HSE06, without phonons or spin–orbit coupling", "program": "dft", "known_error": "In our tests HSE06 and r²SCAN disagreed on which magnets are half-metals, as on Co₂MnSi and Co₂FeSi, and we have no test of one spin's gap against measurement."}, "notes": ["HSE06 exaggerates a metal's splitting of the spins, and can make a half-metal of one that really has no such gap, or no moments.", "The calculation keeps the crystal's symmetry, so it could miss a gap that needs orbitals or charges to order, or atoms to pair.", "The remaining notes are on the crystal's structure and ground state.", "r²SCAN can give a metal moments that are too large, or that the real one lacks, and can choose the wrong order."], "caution": "The crystal's structure or ground state is in some doubt; see the notes after the results.", "values": {"band_gap_eV": 0.0, "gap_of_one_spin_eV": 5.96, "sizes_of_the_largest_moments_within_atomic_spheres_μB": {"O": 0.28}}, "structure": {"cell": {"a": 8.474}, "sites": [["Ba", "8c", 0.25, 0.25, 0.25], ["Ca", "2a", 0, 0, 0], ["Hf", "6b", 0, 0.5, 0.5], ["O", "12d", 0.25, 0, 0.5], ["O", "12e", 0.2629, 0, 0]], "relaxed_in": "r²SCAN", "starting_structure": "a calculated one from the Alexandria database"}, "ground_state": {"method": "r²SCAN", "program": "dft", "energy_above_hull_meV_per_atom": 125, "band_gap_eV": 0.0, "band_gap_with_spin_orbit_eV": 0.0, "magnetic_order": "ferromagnetic", "kind_of_order_is_decided_in_this_method": false}, "notes_on_the_results": {"notes": ["It is a half-metal in HSE06: the majority spin has a gap of 5.96 eV, with the Fermi level about 0.4 eV above the gap's lower edge.", "In r²SCAN it is a half-metal too.", "The remaining notes are on the crystal's structure and ground state.", "The magnetic order is undecided, since the lowest states are too close to rank with confidence.", "The ground state's Fermi level lies about 0.3 eV below a gap of about 4.6 eV, with 2 holes between them for every 20 atoms. The crystal's carriers and moments are those of holes in its anions' p bands. A functional without exact exchange spreads such holes too far, and so can a hybrid on the same symmetric structure. A real crystal would probably trap them, on single anions or in bonds between two, and not be a magnetic metal."]}, "run_times": {"this_property": ["HSE06 single point with band energies (20 atoms, 4×4×4 k-mesh, bands at 2 k-points, spin-polarised): 50 s on 16 vCPUs (AMD EPYC)."]}}